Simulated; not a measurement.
{"material": "amorphous C₉₀Si₁₀ at 3.299 g/cm³", "nominal_atomic_percent": {"C": 90.0, "Si": 10.0}, "how_its_cells_were_made": "Learned potentials (NEPs) cooled 6 melts of about 100 atoms (starting temperature 5300 to 6000 K) at 46 to 840 K/ps, at the stated density. Of several coolings of each, the amorphous one of lowest energy was annealed by the learned potential PET-MAD. The amorphous ones were 6 from NEP89. VASP, in r²SCAN+rVV10 without spin, then relaxed each glass's atoms at 0 K. Springs hindered gas molecules from forming while it was hot. The density is an input. So fast a quench leaves far more dangling bonds than a real film has, and the composition may really crystallise or unmix.", "cell": "Number 4 of 6. One cell's values scatter about the glass's.", "atoms_in_the_cell": {"C": 90, "Si": 10}, "structure": {"method": "A learned potential's quench, last relaxed in r²SCAN+rVV10 by our DFT code.", "cubic_cell_side_angstrom": 8.817, "positions_angstrom": {"C": [[0.16, 7.82, 7.81], [1.29, 5.16, 0.17], [1.83, 2.99, 1.38], [1.1, 3.96, 8.11], [3.54, 4.82, 1.4], [6.41, 4.24, 3.98], [1.59, 8.15, 8.22], [7.01, 1.5, 4.09], [8.62, 5.43, 8.76], [3.21, 2.27, 1.24], [1.53, 2.6, 2.91], [4.66, 3.25, 5.97], [0.34, 1.82, 3.34], [4.81, 4.52, 6.77], [4.7, 1.81, 8.17], [6.15, 8.8, 8.26], [0.72, 2.8, 0.27], [7.95, 4.58, 1.09], [3.78, 2.62, 2.6], [0.02, 8.62, 5.54], [7.25, 3.77, 7.06], [2.84, 0.7, 1.36], [2.29, 6.11, 3.05], [5.45, 6.88, 6.81], [8.58, 4.98, 2.45], [1.47, 3.89, 3.76], [0.2, 7.38, 6.36], [3.16, 1.73, 4.75], [6.46, 4.99, 1.37], [0.37, 4.66, 5.85], [0.14, 8.79, 1.61], [7.9, 3.9, 3.59], [1.61, 7.12, 3.93], [7.28, 0.58, 8.73], [6.46, 7.92, 4.54], [4.17, 8.74, 3.52], [4.12, 4.25, 2.65], [4.72, 0.33, 8.59], [3.43, 5.17, 3.76], [4.16, 0.01, 1.1], [7.82, 2.41, 3.07], [2.83, 0.47, 2.91], [6.51, 8.74, 2.23], [1.98, 1.57, 7.37], [5.22, 5.75, 5.92], [2.48, 2.71, 6.75], [8.42, 8.37, 4.06], [4.45, 2.76, 0.43], [8.16, 3.15, 0.78], [0.03, 6.95, 3.84], [7.5, 0.73, 1.33], [0.25, 3.69, 4.64], [0.33, 2.18, 4.87], [4.86, 0.72, 6.05], [3.25, 2.98, 5.47], [6.09, 6.72, 3.91], [8.59, 7.32, 1.41], [1.75, 8.62, 3.62], [5.04, 0.4, 2.32], [2.26, 0.17, 7.11], [1.34, 4.95, 2.67], [5.71, 4.15, 2.48], [5.82, 2.74, 1.73], [7.93, 0.65, 6.34], [4.86, 1.97, 6.82], [0.46, 0.32, 3.07], [8.23, 6.88, 8.81], [5.69, 4.81, 0.09], [8.48, 6.47, 2.51], [1.86, 4.88, 5.96], [6.05, 4.35, 7.64], [3.6, 4.71, 7.73], [8.43, 0.62, 7.81], [2.27, 4.03, 7.22], [8.63, 4.39, 7.33], [5.09, 1.92, 2.67], [2.0, 4.51, 1.4], [2.77, 1.91, 3.37], [6.97, 2.96, 5.95], [7.01, 0.07, 3.66], [5.8, 3.16, 4.96], [7.77, 1.83, 5.42], [1.44, 0.34, 0.6], [5.58, 1.92, 4.12], [6.37, 5.55, 4.82], [4.25, 4.28, 0.21], [4.48, 0.98, 4.66], [0.89, 1.46, 8.43], [2.6, 4.23, 4.75], [7.34, 2.26, 1.64]], "Si": [[3.96, 8.24, 7.03], [3.6, 6.79, 1.54], [2.03, 6.76, 5.84], [8.15, 6.08, 5.35], [6.33, 8.46, 6.36], [6.21, 6.83, 2.03], [2.58, 6.39, 8.32], [4.25, 6.75, 4.45], [1.62, 0.8, 5.31], [6.22, 6.86, 8.45]]}}, "density": {"method": "It's an input.", "g_per_cm3": 3.3}, "pressure": {"method": "The static pressure at that density, in r²SCAN+rVV10 by our DFT code.", "known_error": "It was within 1.5 GPa of VASP's in 19 films. It depends on the quench, and isn't a prediction of a deposited film's stress.", "gpa": 8.2}, "thermal_conductivity": {"method": "Calculated by the harmonic theory of Allen and Feldman, in r²SCAN+rVV10 without spin, by our plane-wave PAW DFT code. That relaxed the cell's atoms again at its volume, to 0.003 eV/Å, and found its force constants by perturbation theory, at 500 eV and the k-point (¼, ¼, ¼). They were interpolated to 4×4×4 wavevectors. The long-ranged forces of the Born charges are left out in this cell, where the filled and empty levels at that k-point, which may be a defect's, lie within 0.5 eV, and the levels there are smeared by 0.05 eV. A mode's diffusivity sums its couplings to the others by the heat flux, and we gave that sum's delta function a Gaussian's standard deviation of 2.8 meV, which is four spacings of the lower half of the modes. The modes have Bose–Einstein statistics, and the structure is frozen at every temperature. Anharmonicity, the long free paths of sound waves, any electrons' heat and a film's interfaces are left out.", "known_error": "It failed its check, and can read far too low. For 17 films of silicon nitride, silicon and carbon at room temperature, it gave a median 0.7 of the measured value, and 0.4 to 1.0 for eight in ten. It told them apart no better than one constant does. Hydrogenated silicon came out at a third of the measured value, and a bulk diamond-like carbon at under a tenth. Three carbon films read 0.8 to 1.5 at room temperature, and 0.4 to 0.9 at 100 K.", "cautions": ["Some of these results are doubtful; see the notes after them."], "at_300_k_w_per_m_k": 1.76, "along_x_y_and_z_at_300_k_w_per_m_k": [1.71, 1.66, 1.91], "by_temperature_w_per_m_k": {"100 K": 0.403, "150 K": 0.761, "200 K": 1.13, "250 K": 1.47, "300 K": 1.76, "400 K": 2.2, "500 K": 2.49, "600 K": 2.68}, "notes_on_the_results": {"cautions": ["In this cell, halving or doubling the Gaussian changes the value at 300 K by 11%.", "In this cell, halving or doubling the Gaussian changes the value at 100 K by 37%."]}}, "run_times": ["r²SCAN+rVV10 relaxation, perturbation theory and Allen–Feldman sums in our DFT code (100 atoms): 276 s on 16 vCPUs (AMD EPYC)."]}